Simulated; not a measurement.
{"fragment": "chd", "formula": "C6H8", "abbreviations": {"chd": "1,3-cyclohexadiene, C6H8"}, "face": "Ti₅Si₃(0001)", "about": "Part of a network of reactions for the thermal atomic layer deposition of Ti5Si3 on itself. The slab was cut from the crystal at rev-vdW-DF2's lattice (a = 7.444, c = 5.105 Å), and is 7.7 Å thick, with its lowest 53% of atoms held and Si and Ti outermost. In rev-vdW-DF2 it had the lowest surface energy of 13 endings of 3 low-index faces that aren't polar, each in its smallest cell, at chemical potentials midway between those of the film's equilibria with its two neighbouring solids. It's a magnet in rev-vdW-DF2, with up to 0.3 μB on an atom, and the learned potentials that proposed its structures take no spin. In rev-vdW-DF2's tests of this slab with Cl, CO and an adatom, a finer k-mesh than the energies' moved an energy of adsorption by up to 0.005 eV (0.2%), and more held layers by 0.08 eV (3.8%), where the percentages are of those energies' mean size. The moments lie in the slab's held underside, and the calculated crystal has none. They vary by a few μB a cell with the method and the k-mesh, at little cost in energy. r²SCAN+rVV10 would make the clean slab a stronger magnet, and 10 meV an atom lower than without spin, but that state isn't used.", "method": "Plane-wave PAW DFT. rev-vdW-DF2 made the structures and vibrations, from starts that learned potentials proposed, and r²SCAN+rVV10, optB88-vdW and RPBE are single points on those structures. optB88-vdW is close kin to rev-vdW-DF2, so their agreement shows little, and RPBE has no dispersion, so it binds large fragments too weakly. A star marks what is adsorbed. Each fragment is alone in its cell on a clean face, where a film that grows is crowded and rough. Energies are electronic, with no zero-point energy unless they say so. The slab is Ti54Si36, with its lowest 48 atoms held, in a cell of 1.44 nm² by 25 Å, with a dipole correction. Its k-mesh is 2×2 shifted for structures and 3×3 shifted for energies, which are extrapolated from a Gaussian smearing of 0.2 eV. Each energy had a search for lower electronic states. rev-vdW-DF2's also tested for a magnet, and the other methods have spin only where it found one. Free molecules and solids were relaxed in rev-vdW-DF2 too, in cells and meshes of their own, and each method has one cutoff for them and the slab. Atoms count as bonded within 1.22 times the sum of their covalent radii plus 0.1 Å, and hollows of different stacking aren't told apart. Wavenumbers are with the slab held still, so by the reduced mass the stretch of a bond to one of its atoms is too low, by up to about half where that atom is much the lighter.", "search": "The learned potential PET-MAD relaxed 112 starts, which were made by docking it at random sites. It then tried 96 changes to the lowest. Another learned potential relaxed 144 more starts. DFT relaxed 5 of the proposed structures.", "known_errors": ["Against 9 binding energies of H, O and small molecules on Ru, Rh and Ir, derived from measurements, the mean absolute error was 0.33 eV (29% of the mean size) in rev-vdW-DF2, 0.49 (43%) in r²SCAN+rVV10, 0.33 (29%) in optB88-vdW and 0.29 (25%) in RPBE. In rev-vdW-DF2, all of them were too strong. RPBE's error is mostly that of NH₃ and two alkanes, which it binds too weakly or not at all. In rev-vdW-DF2, 7 differences between them of over 0.2 eV (0.61 on average) were 25% off, and 100% had the right sign. So rev-vdW-DF2 missed our pass mark (0.2 eV and 25%, with differences under 50% off and 85% right in sign). Trends between faces are barely tested. No measured case had a halogen, a precursor or a large ligand, or was on Mo or a compound.", "A random 75 early fragments were searched again, about three times as hard and from another seed. In rev-vdW-DF2 that found a state over 0.1 eV lower (3% of a mean formation energy) in 6 of them, by at most 0.8 eV. The larger ones among them had had about 50 to 65 starts on PET-MAD, where later ones have 112."], "first_starts_that_became_something_else_on_PET-MAD": {"cyclo[CCHCH2CH2CHCH]* + H*": 3, "cyclo[CCH2CH2CHCHCH]* + H*": 2, "cyclo[CH2CHCHCHCHCH]* + H*": 1, "CHCHCH2CH2CHCH*": 1}, "adsorption_energy_eV": {"reaction": "chd(g) → chd*", "rev-vdW-DF2": -2.56, "r²SCAN+rVV10": -2.68, "optB88-vdW": -2.43, "RPBE": -0.91, "range": "1.77 eV, 83% of their mean size (0.25 eV without RPBE)", "signs": "agree"}, "formation_energy_eV": {"reaction": "6 CH4(g) → chd* + 8 H2(g)", "rev-vdW-DF2": 3.99, "r²SCAN+rVV10": 4.72, "optB88-vdW": 4.07, "RPBE": 6.35, "range": "2.36 eV, 49% of their mean size (0.73 eV without RPBE)", "signs": "agree"}, "desorption": {"about": "Whole, by detailed balance with an ideal gas, assuming that every collision sticks with no barrier, on 15 sites a nm². It may react sooner. The adsorbate's atoms vibrate harmonically on a rigid slab, with imaginary modes and those under 50 cm⁻¹ raised to that, which understates the entropy of what is loosely bound.", "°C": [200, 300, 400], "rev-vdW-DF2_zero_point_change_on_adsorbing_eV": 0.01, "free_energy_of_adsorption_at_10_Pa_eV": {"rev-vdW-DF2": [-1.15, -0.85, -0.56], "r²SCAN+rVV10": [-1.26, -0.96, -0.67], "optB88-vdW": [-1.01, -0.72, -0.43], "RPBE": [0.5, 0.8, 1.09]}, "log10_rate_constant_per_s": {"rev-vdW-DF2": [-8.3, -3.6, -0.3], "r²SCAN+rVV10": [-9.5, -4.6, -1.2], "optB88-vdW": [-6.8, -2.4, 0.7], "RPBE": [9.3, 10.9, 12.0], "range": [18.8, 15.5, 13.2], "range_without_RPBE": [2.7, 2.2, 1.9]}}, "in_rev-vdW-DF2": {"bonded": "C to 1 Ti (×3); C to 1 Si and 1 Ti; H to 1 Ti (×2); C to 3 Ti", "bonds_to_the_slab_Å": {"C1–Ti(s)": [2.3], "C3–Ti(s)": [2.27], "C5–Si(s)": [2.17], "C5–Ti(s)": [2.57], "C10–Ti(s)": [2.52], "H12–Ti(s)": [2.0], "C13–Ti(s)": [2.43, 2.5, 2.51], "H14–Ti(s)": [2.09]}, "own_bonds_Å": {"C1–C3": 1.39, "C3–C5": 1.47, "C5–C7": 1.54, "C7–C10": 1.53, "C1–C13": 1.48, "C10–C13": 1.55}, "bader_charge_e": -1.06, "bader_charges_e": {"C1": -0.16, "C3": -0.17, "C5": -0.38, "C7": 0.05, "C10": -0.03, "C13": -0.43}, "work_function_eV": {"clean": 4.54, "with_it": 3.98}, "d_band_centre_of_the_bonded_atoms_when_clean_eV": 0.95, "moment_of_the_cell_μB": {"clean": 2.07, "with_it": 2.9}, "largest_move_of_a_slab_atom_Å": 0.23, "wavenumbers_cm-1": "106 122 147 231 265 289 368 426 514 539 600 736 759 797 816 839 870 943 982 1003 1043 1046 1085 1120 1150 1183 1210 1243 1273 1315 1340 1434 1450 1557 2558 2684 2915 2944 2969 2994 3088 3104", "poses_and_their_eV_above_it_on_the_structures_mesh": [["C to 1 Ti (×3); C to 1 Si and 1 Ti; H to 1 Ti (×2); C to 3 Ti", 0.0], ["C to 1 Ti (×3); C to 3 Ti; H to 1 Ti (×2); C to 1 Si and 1 Ti", 0.0], ["C to 1 Ti (×2); C to 3 Ti; H to 1 Ti", 0.38], ["C to 3 Ti; H to 1 Ti (×2); C to 1 Ti (×3)", 0.41]], "structure_Å": "C1 0.00 0.00 2.12; H2 1.02 -0.08 2.50; C3 -0.92 -1.04 2.24; H4 -0.63 -2.02 2.64; C5 -2.32 -0.70 1.97; H6 -2.99 -1.54 2.20; C7 -2.70 0.60 2.70; H8 -2.58 0.43 3.78; H9 -3.76 0.86 2.52; C10 -1.79 1.76 2.26; H11 -1.52 2.40 3.12; H12 -2.40 2.53 1.67; C13 -0.49 1.28 1.58; H14 0.31 2.05 1.75; Ti(s) -0.63 -0.68 0.02; Si(s) -3.14 -0.38 -0.02; Ti(s) -2.05 2.03 -0.23; Ti(s) 0.92 2.06 -0.24"}, "doubts": ["Some of these results are doubtful; see the notes after them."], "notes_on_the_results": {"doubts": ["It has no spin in r²SCAN+rVV10, which would make the slab a stronger magnet. Its energy includes rev-vdW-DF2's change with spin less the clean slab's, of -0.02 eV.", "It had the program's warning on its electronic state: unconfirmed state."]}, "run_times": ["a search for a fragment's poses with the learned potential PET-MAD (104 atoms): 834 s on 16 vCPUs (AMD EPYC).", "relaxations with a learned potential, and not DFT (104 atoms): 30 s on one shared H100.", "rev-vdW-DF2 relaxation of a slab, 6 runs (90 to 104 atoms): 360 to 2,468 s each on 16 vCPUs (AMD EPYC, Intel Xeon).", "rev-vdW-DF2 single point on a slab, with a search for lower electronic states, 4 runs (90 to 104 atoms): 38 to 9,352 s each on 16 vCPUs (AMD EPYC, Intel Xeon).", "r²SCAN+rVV10 single point on a slab, with a search for lower electronic states, 2 runs (90 to 104 atoms): 334 to 418 s each on 16 vCPUs (Intel Xeon).", "optB88-vdW single point on a slab, with a search for lower electronic states (90 atoms): 889 s on 16 vCPUs (AMD EPYC).", "RPBE single point on a slab, with a search for lower electronic states (90 atoms): 1,175 s on 16 vCPUs (AMD EPYC).", "rev-vdW-DF2 single point on a slab, with a search for lower electronic states (104 atoms): 805 s on 32 vCPUs (AMD EPYC).", "rev-vdW-DF2 force constants of an adsorbate by finite differences in the DFT code, 3 runs (104 atoms): 928 to 2,172 s each on 16 vCPUs (AMD EPYC, Intel Xeon).", "optB88-vdW single point on a slab, with a search for lower electronic states (104 atoms): 953 s on 32 vCPUs (Intel Xeon).", "RPBE single point on a slab, with a search for lower electronic states (104 atoms): 660 s on 32 vCPUs (Intel Xeon)."]}